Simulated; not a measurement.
{"formula": "MgMnUO6", "space_group": "P4_2nm", "property": "refractive index and optical absorption", "method": {"name": "r²SCAN+U by independent particles, moved to HSE06's gap, without excitons, local fields, phonons or spin–orbit coupling", "program": "dft", "known_error": "We have no test on magnets, and in our tests on 54 other crystals with direct gaps over 1.2 eV, it missed the refractive index measured below the gap by 3% on average."}, "notes": ["The onsets share the error of HSE06's gap. In our tests on 44 magnetic insulators of 3d metals, HSE06 missed the measured gap, mostly an edge of absorption, by 0.7 eV on average, and was usually too wide.", "Coordinates of k are in the reciprocal axes of the conventional cell.", "The remaining notes are on the crystal's structure and ground state.", "In our tests on oxides, the gap in r²SCAN with a U missed measured ones by 0.5 eV on average, and was about as often too wide as too narrow.", "r²SCAN+U can choose the wrong magnetic order, or give one to a crystal that really has none."], "structure": {"cell": {"a": 4.702, "c": 9.292}, "sites": [["Mg", "2a", 0, 0, 0], ["Mn", "2a", 0, 0, 0.3298], ["U", "2a", 0, 0, 0.6653], ["O", "4c", 0.187, 0.187, 0.4863], ["O", "4c", 0.1863, 0.1863, 0.1756], ["O", "4c", 0.2096, 0.2096, 0.8297]], "relaxed_in": "r²SCAN+U (U = 1.7 eV on Mn and 1 eV on uranium)", "starting_structure": "a calculated one from the Alexandria database"}, "values": {"refractive_index_at_long_wavelengths": 2.36, "electronic_permittivity": 5.58, "refractive_index_at_589_nm": 2.5, "refractive_index_at_589_nm_by_polarisation": {"across c": 2.47, "along c": 2.56}, "birefringence_at_long_wavelengths": 0.105, "birefringence_at_589_nm": 0.094, "abbe_number": 12, "onset_of_direct_absorption_at_1_per_μm_eV": 3.11, "onset_above_band_gap_eV": 0.4, "onset_of_direct_absorption_at_10_per_μm_eV": 3.35, "direct_absorption_at_589_nm_per_μm": 0, "efficiency_of_an_ideal_solar_cell_0.5_μm_thick_by_direct_absorption_percent": 3.1}, "ground_state": {"method": "r²SCAN+U", "program": "dft", "energy_above_hull_meV_per_atom": 45, "magnetic_order": "ferromagnetic"}, "notes_on_the_results": {"notes": ["Every transition is moved up by 1.08 eV, which makes the least direct gap 2.97 eV, as in HSE06. The band gap in HSE06 is 2.71 eV, and without a phonon or the flip of a spin nothing is absorbed between the two.", "The transition across r²SCAN+U's least direct gap, at a point near k = (0.24, 0.24, 0), is forbidden or nearly so: its Kane energy 2|p|²/m is under 0.01 eV. The first transition at that point whose mean Kane energy is 1 eV or more lies 1.93 eV higher.", "Some polarisation reaches 1 per μm at 3.09 eV, and at 3.25 eV all of them do, a spread of 0.16 eV. By axis, it is first reached at 3.09 eV across c and 3.25 eV along c.", "Up to 10 eV, the mean ε₂, smoothed by 0.1 eV, has peaks of 6.8 at 4.5 eV and 6.6 at 6.0 eV.", "Sunlight (AM1.5G) offers 3.9 mA/cm² above the band gap of 2.71 eV, of which a film 500 nm thick on a mirror, with no reflection at its front, absorbs 1.4 by direct transitions. With only the radiative loss of a perfect absorber with that gap, a film's efficiency would be 3.1%.", "In a magnet one shift for all transitions is crude, and those within an ion's own shell, which colour many such crystals, are missing. If p, d or f levels of uranium form a band edge, spin–orbit coupling mixes them, which can brighten a weak or forbidden transition, though not one that parity forbids, and can shrink the spread between polarisations. r²SCAN+U misplaces the f levels of uranium, so the transitions from or to them are unreliable."]}, "run_times": {"this_property": ["HSE06 single point with band energies (18 atoms, 75 k-points, bands at 7 k-points, spin-polarised): 7.5 min on 16 vCPUs (Intel Xeon).", "r²SCAN+U single point with independent-particle optics, 2 runs (18 atoms, 196 k-points, spin-polarised): 3.4 min (1 k-point for the optics, 59 empty bands) and 25 min (82 empty bands, k·p interpolation between the k-points) on 4 vCPUs (Intel Xeon).", "Together these used 3.9 vCPU-hours."]}}